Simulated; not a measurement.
{"formula": "PdAs2", "space_group": "Pa-3", "property": "phonon-limited electrical resistivity", "method": {"name": "Harmonic phonons and their coupling to the electrons by linear response in r²SCAN, without spin–orbit coupling, and then the Boltzmann equation, whose result our own script scales to the converged plasma energy", "program": "dft", "known_error": "In our tests it gave 0.35 to 1.6 times the measured resistivities of 37 compounds, and typically 0.85 times."}, "notes": ["The mesh of phonons stands for a supercell 12 Å wide. The electrons' smearing of 0.4 eV, with which the phonons were calculated, can hide a weak charge-density wave. For the sums over the Fermi surface, the phonons and their coupling were interpolated onto a much denser mesh.", "The wire is a square one along an edge of the cubic cell, whose walls scatter every electron diffusely. Wires in other directions may differ: in our two tests on cubic metals, they gave up to 7% more in NiAl, and about twice as much in ReO₃.", "The mean free path isn't scaled to the converged plasma energy, and its convergence with the mesh for the Fermi surface wasn't checked. With an eighth of the points on the mesh for the Fermi surface, the resistivity comes out within 1%, and the wire's differs by under 1%. The full mesh's density of states is within 3% of the converged one. The phonons' own mesh wasn't refined.", "In our tests on 20 superconductors, λ in r²SCAN was typically 1.5 times the value inferred from experiment."], "caution": "Some of these results are doubtful; see the notes after them.", "values": {"resistivity_300K_microohm_cm": 25, "resistivity_rise_300K_percent_per_K": 0.37, "resistivity_77K_microohm_cm": 3.5, "resistivity_of_8nm_wire_along_best_of_three_axes_300K_microohm_cm": 110, "current_weighted_mean_free_path_300K_nm": 37, "drude_lifetime_300K_fs": 51, "electronic_thermal_conductivity_by_wiedemann_franz_300K_W_per_m_K": 29, "plasma_energy_eV": 2.0, "root_mean_square_fermi_speed_1e6_m_per_s": 0.43, "states_of_both_spins_at_fermi_level_per_eV_per_atom": 0.15, "electron_phonon_coupling_lambda": 0.1, "transport_electron_phonon_coupling": 0.1, "phonon_energy_below_which_half_of_the_transport_coupling_lies_meV": 20, "phonon_energy_below_which_half_of_the_resistivity_at_77K_lies_meV": 15}, "structure": {"cell": {"a": 6.028}, "sites": [["Pd", "4a", 0, 0, 0], ["As", "8c", 0.3841, 0.3841, 0.3841]], "relaxed_in": "r²SCAN", "starting_structure": "a measured one from the Crystallography Open Database"}, "ground_state": {"method": "r²SCAN", "program": "dft", "energy_above_hull_meV_per_atom": 0, "magnetic_order": "none"}, "notes_on_the_results": {"notes": ["The ground state is a semimetal, whose bands overlap by under 0.5 eV, so the values depend strongly on where the functional puts the bands' edges. Two such crystals that we compared with measurements got only about a third of their measured resistivities.", "In μΩ cm, the resistivity is 1207 times the transport coupling, λ_tr, over the square of the plasma energy in eV, times 0.95 for how fully 300 K excites the phonons, and times 0.87 for the rest: the current favours the states that scatter least, and the bands change within kT of the Fermi level. The rise with temperature and the value at 77 K are by Ziman's formula, which at 77 K lay 10 to 80% above the full Boltzmann equation in our tests."]}, "run_times": {"this_property": ["r²SCAN single point, 2 runs (12 atoms): 4 s (54 k-points) and 10 s (432 k-points) on 4 vCPUs.", "r²SCAN relaxation (12 atoms, 250 k-points, 2 steps): 11 s on 4 vCPUs (Intel Xeon 6975P-C).", "r²SCAN DFPT electron–phonon coupling with its ground state, Boltzmann resistivity and Eliashberg equations (12 atoms, 6×6×6 k-mesh, 2×2×2 q-mesh, 14×14×14 fine k- and q-mesh): 12 min on 60 vCPUs (Intel Xeon).", "Together these used 12 vCPU-hours."]}}